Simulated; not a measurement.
{"formula": "Zr3TiF15", "space_group": "C2/c", "property": "band gap", "method": {"name": "HSE06, without phonons or spin–orbit coupling", "program": "dft", "known_error": "In our tests on 44 magnetic insulators of 3d metals, HSE06 missed the measured gap, mostly an edge of absorption, by 0.7 eV on average, and was usually too wide."}, "notes": ["Excitations within a partly filled d shell can absorb light far below this gap.", "The remaining notes are on the crystal's structure and ground state.", "r²SCAN+U can choose the wrong magnetic order, or give one to a crystal that really has none.", "A U can give moments to a compound with one d electron that really has none, as it does the metal SrVO₃, and VO₂, whose ions really pair.", "With a U, an order of the d orbitals can distort a crystal far more than it really does."], "caution": "The crystal's structure or ground state is in some doubt; see the notes after the results.", "values": {"band_gap_eV": 3.11, "gap_type": "direct", "valence_top_at": "Γ", "conduction_bottom_at": "Γ", "least_direct_gap_eV": 3.11, "sizes_of_the_largest_moments_within_atomic_spheres_μB": {"Ti": 0.73}}, "structure": {"cell": {"a": 10.193, "b": 11.935, "c": 7.868, "beta": 105.48}, "sites": [["Zr", "4e", 0, 0.1819, 0.25], ["Zr", "8f", 0.2153, 0.4659, 0.3191], ["Ti", "4e", 0, 0.7507, 0.25], ["F", "4e", 0, 0.4587, 0.25], ["F", "8f", 0.0242, 0.2545, 0.0133], ["F", "8f", 0.1143, 0.0666, 0.1462], ["F", "8f", 0.1431, 0.1332, 0.7803], ["F", "8f", 0.144, 0.1027, 0.4596], ["F", "8f", 0.1447, 0.3639, 0.7747], ["F", "8f", 0.1567, 0.2983, 0.3232], ["F", "8f", 0.1613, 0.4837, 0.0472]], "relaxed_in": "r²SCAN+U (U = 1.4 eV on Ti)", "starting_structure": "a guess, made by putting other elements into another crystal's structure, and relaxing or resizing it with learned potentials"}, "ground_state": {"method": "r²SCAN+U", "program": "dft", "energy_above_hull_meV_per_atom": 0, "band_gap_eV": 1.9, "magnetic_order": "ferromagnetic", "kind_of_order_is_decided_in_this_method": false}, "notes_on_the_results": {"notes": ["Both edges belong to the majority spin.", "The remaining notes are on the crystal's structure and ground state.", "The crystal's relaxation began in space group R-3c with 38 atoms in the primitive cell, and didn't keep that symmetry.", "The magnetic order is undecided, since the lowest states are too close to rank with confidence."]}, "run_times": {"this_property": ["HSE06 single point with band energies (38 atoms, 18 k-points, bands at 4 k-points, spin-polarised): 2.0 min on 16 vCPUs (Intel Xeon)."]}}